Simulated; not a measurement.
{"formula": "BaWO4", "space_group": "I4_1/a", "property": "quasiparticle band gap", "method": {"name": "G₀W₀ from r²SCAN, without phonons or spin–orbit coupling, but for the values that name the coupling", "program": "dft", "known_error": "In our tests on 47 oxides of early transition metals, G₀W₀ from r²SCAN was nearly always too wide: by 0.3 eV on average against ten band gaps, and by 1.2 against 37 edges of absorption. With Ti, V or Cr that is probably partly because our basis is incomplete."}, "notes": ["For the gap with spin–orbit coupling, each band edge is moved as the coupling moves it in r²SCAN.", "Excitons absorb light below this gap: by some tens of meV in a covalent semiconductor, by up to several tenths of an eV in an oxide, and by 1 to 4 eV where molecular ions or separate groups, such as NO₂⁻ or VO₄³⁻, hold them.", "The DFT code gives the quasiparticle levels, and our own scripts extrapolate them in plane waves and k-points and interpolate them onto a denser mesh of k-points.", "Coordinates of k are in the reciprocal axes of the conventional cell."], "structure": {"origin_choice": 2, "cell": {"a": 5.643, "c": 12.684}, "sites": [["Ba", "4a", 0, 0.25, 0.125], ["W", "4b", 0, 0.25, 0.625], ["O", "16f", 0.125, 0.0196, 0.7036]], "relaxed_in": "r²SCAN", "starting_structure": "a calculated one from the Materials Project"}, "values": {"band_gap_eV": 7.36, "gap_type": "indirect, but nearly direct", "valence_top_at": "Γ", "conduction_bottom_at": "zone-boundary point k = (0, 0, 1)", "least_direct_gap_eV": 7.42, "least_direct_gap_at": "Γ", "numerical_error_eV": 0.07, "quasiparticle_weight_at_valence_top": 0.77, "quasiparticle_weight_at_conduction_bottom": 0.82, "gap_between_the_same_states_in_r²SCAN_eV": 5.25, "gap_between_the_same_states_with_bare_exchange_eV": 15.2, "band_gap_with_spin_orbit_eV": 7.31, "gap_type_with_spin_orbit": "indirect", "least_direct_gap_with_spin_orbit_eV": 7.38}, "ground_state": {"method": "r²SCAN", "program": "dft", "energy_above_hull_meV_per_atom": 0, "band_gap_eV": 5.25, "band_gap_with_spin_orbit_eV": 5.2, "magnetic_order": "none"}, "notes_on_the_results": {"notes": ["On 32 k-points, with the screening and the empty bands cut off at 100 eV, G₀W₀'s gap is an unconverged 7.19 eV. Extrapolating the mesh, from 16 and 32 points, changes that by 0.00 eV. Extrapolating the basis, by runs with harder PAW files and cutoffs of up to 260 eV on a coarser mesh, and by a remainder that is fitted to higher cutoffs in small cells, changes it by +0.17 eV. The numerical error is about ±0.07 eV, mostly from the basis."]}, "run_times": {"this_property": ["G₀W₀@r²SCAN quasiparticle energies with their ground state, 5 runs (12 atoms): from 11 s (4 k-points, 507 bands, 100 eV screening cutoff) to 48 s (4 k-points, 1,034 bands, 165 eV screening cutoff) on 4 vCPUs (AMD EPYC), summing to 2.3 min.", "G₀W₀@r²SCAN quasiparticle energies with their ground state (12 atoms, 4 k-points, 1,985 bands, 260 eV screening cutoff): 35 s on 16 vCPUs (AMD EPYC).", "r²SCAN+SOC single point with band energies (12 atoms, 4×4×4 k-mesh, with a search for the band edges over many further k-points): 20 s on 16 vCPUs (Intel Xeon).", "Together these used 24 vCPU-minutes."]}}